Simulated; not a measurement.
{"formula": "Co2Ni5Rh", "space_group": "Pbam", "property": "electric field gradients and quadrupole couplings", "method": {"name": "r²SCAN", "program": "our DFT code", "known_error": "In our tests on 74 crystals, none a known magnet or with a U, 83 quadrupole couplings lay typically 10% from the measured ones, but small ones can be far off, and in four salts with nearly degenerate d orbitals Fe's Mössbauer splittings were mostly 1.6 to 3 times too large."}, "notes": ["The gradients are for atoms at rest. Vzz is the tensor's principal value of largest size. A coupling is the size of eQVzz/h, for the isotope's tabulated quadrupole moment Q (Stone, IAEA, INDC(NDS)-0833, 2021). A site's number counts its element's sites in the structure's order.", "The gradients are those of the magnetic state, whose order, uneven filling of the orbitals or slight distortion can give a site a gradient or an asymmetry that the structure's symmetry forbids. Where it makes a site's atoms differ, the largest is given. An NQR line leaves out the hyperfine field of that order, which would split it.", "The remaining notes are on the crystal's structure and ground state.", "r²SCAN puts the magnetic metals Cr, Fe and Co too low in energy beside many of their compounds, so one that has been made can seem unstable, most of all where that element is among its competing phases.", "r²SCAN can give a metal moments that are too large, or that the real one lacks, and can choose the wrong order."], "caution": "Some of these results are doubtful; see the notes after them.", "values": {"sites": {"Co": {"Vzz_1e21_V_per_m2": -3.06, "asymmetry": 0.85, "Vzz_axis": "at 90° to its shortest bond (to Ni)", "isotope": "59Co", "quadrupole_coupling_size_MHz": 31.1, "highest_NQR_line_MHz": 6.14}, "Ni1": {"Vzz_1e21_V_per_m2": -1.37, "asymmetry": 0.44, "isotope": "61Ni", "quadrupole_coupling_size_MHz": 5.36, "highest_NQR_line_MHz": 2.77}, "Ni2": {"Vzz_1e21_V_per_m2": -1.77, "asymmetry": 0.11, "isotope": "61Ni", "quadrupole_coupling_size_MHz": 6.94, "highest_NQR_line_MHz": 3.48}, "Ni3": {"Vzz_1e21_V_per_m2": 1.1, "asymmetry": 0.53, "isotope": "61Ni", "quadrupole_coupling_size_MHz": 4.3, "highest_NQR_line_MHz": 2.25}, "Rh": {"Vzz_1e21_V_per_m2": -1.41, "asymmetry": 0.5}}}, "structure": {"cell": {"a": 5.066, "b": 10.127, "c": 3.471}, "sites": [["Co", "4g", 0.2503, 0.128, 0], ["Ni", "2b", 0, 0, 0.5], ["Ni", "4g", 0.2379, 0.8721, 0], ["Ni", "4h", 0.0079, 0.2487, 0.5], ["Rh", "2d", 0, 0.5, 0.5]], "relaxed_in": "r²SCAN", "starting_structure": "a calculated one from the Alexandria database"}, "ground_state": {"method": "r²SCAN", "program": "our DFT code", "energy_above_hull_meV_per_atom": 12, "magnetic_order": "ferromagnetic"}, "notes_on_the_results": {"notes": ["By Löwdin's projections, Co's d orbitals hold 7.66 electrons, and dxy + dx²−y² − (dxz + dyz)/2 − dz² is −0.15, with z along the axis of Vzz. These counts move charge from anions to cations, so they compare only between sites with like neighbours, and to about 0.03 electron. A positive imbalance makes Vzz more positive, but uneven p orbitals, which aren't counted, often outweigh it.", "The gradient at Ni1, Ni2 and Ni3 is less sure than the known error says. In our repeats of gradients over 0.3 × 10²¹ V/m² that passed our other checks, our DFT code's and VASP's sizes differed by over a quarter at 17 of 48 sites of Ni and 12 of 44 of Ir, against 4% of all others.", "At Ni1, Ni2, Ni3 and Rh, a coarser mesh of k-points may change the gradient by up to a quarter, or by 0.04 × 10²¹ V/m² where it is small.", "Where the asymmetry is near 1, Vzz's sign and axis say little.", "The remaining notes are on the crystal's structure and ground state.", "The ground state leaves out spin–orbit coupling, which is strong on Rh, and can change or remove the moments, and with them the order and any gap."]}, "run_times": {"this_property": ["Our DFT code, r²SCAN single point with electric field gradients, 2 runs (16 atoms, spin-polarised): 2.9 min (512 k-points) and 7.6 min (1,100 k-points) on 16 vCPUs (Intel Xeon).", "Our DFT code, r²SCAN single point (16 atoms, 512 k-points, spin-polarised): 3.1 min on 16 vCPUs (Intel Xeon).", "Together these used 3.6 vCPU-hours."]}}